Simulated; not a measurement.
{"case": "Pt in place of Ti at the interface of TiSi(111) on Si(001)", "method": "The results below are calculated by density functional theory, and not measured. Each follows the name of its functional. The learned potential PET-MAD relaxed 251 starting structures. From its lowest, undistorted sites and displacements of the best, r²SCAN in our DFT code (PAW, 500 eV, Gaussian smearing of 0.1 eV) relaxed 29 to 0.02 eV/Å on a shifted 3×2 k-mesh, and gave the listed sites' values on 6×4. The slab has a dipole correction. Its two ends are held, at the distance that PET-MAD's relaxation or else the clean cell gave, unless r²SCAN's stress across it was over 0.3 GPa and so reset that. HSE06, also in our DFT code, ran on the whole cell at r²SCAN's structures. Its value is its difference from r²SCAN on 3×2, added to r²SCAN's. Taking that on 2×1 instead moves the energies and shifts that are given by up to 0.07 eV. For 4 of HSE06's sites our DFT code warned that a state with a gap or unpaired electrons might lie lower, which wasn't pursued. Band edges are the bulk crystal's in the same functional, placed in the cell by the potential at its atoms. For the lower density, only each region's lowest site, and any undistorted rival of a distorted one, were relaxed again by r²SCAN in a wider cell, with spin where they had it and values on 2×3. The meshes leave a change of under about 0.03 eV between the densities unresolved. A site has spin only where a moment is given. Nothing has spin–orbit coupling.", "check_against_measurements": "This method failed its check against measurements: r²SCAN missed 14 segregation and partition energies at silicides and germanides by 0.46 eV (root mean square), against 0.28 eV for guessing zero, though nearly all of those rest on one study each and about half weren't at equilibrium. Its shifts at the lowest site missed 22 measured changes in the effective barrier, mostly at unknown densities of dopant, by 0.26 eV, against 0.29 eV for guessing no change, and had the right sign for only 11 of the 15 that were 0.1 eV or more. No measurement tested the segregation energy from the semiconductor's interior, which site is lowest, the barriers themselves, or any value in HSE06 or at the lower density.", "numerical_checks": "In 24 cases at contacts, r²SCAN single points in VASP came within 0.08 eV of our DFT code's for one segregation energy each and any shift, and a finer k-mesh moved those by up to 0.04 eV. A longer search found no lower site for that energy but for a form of Se in Si that only a dense sheet can take. A slab thinner by a fifth moved four dopants' energies at one contact by up to 0.07 eV from the semiconductor's interior and 0.13 eV from the metal's.", "limits": "This is one ordered interface at 0 K, with one dopant atom in each cell. It has no steps, dislocations, vacancies, clusters or second phases, which can dominate a real sample, and nothing tests whether so much of the dopant would dissolve.", "interface": "Calculated figures here are r²SCAN's, unless another method is named. TiSi (FeB type, space group Pnma, with a = 6.51, b = 3.63 and c = 4.99 Å before straining) is laid with its (111) face on Si(001), and its [1 0 −1] direction along the semiconductor's [1 0 0]. The semiconductor has r²SCAN's own lattice, and the contact is strained to fit it, by −0.3% along that direction and +1.3% across it, with a shear strain of 2.8%. This orientation was picked because it fits a small cell, and needn't be the one in which a real film grows. The Si ends in a plane of 6 Si, with 1 bond between those atoms. The next plane has 3 Si, and the one over it 4 Ti and 2 Si. The bonds from the semiconductor to the contact, up to 1.2 times the sum of the covalent radii, are 14 Si–Ti of 2.57 to 3.15 Å and 7 Si–Si of 2.34 to 2.54 Å. The slab has 29 Å of the semiconductor under 16 Å of the contact. The contact's far face is held on the strained crystal's sites, and is bare. Hydrogen closes every bond of the semiconductor's far face. The learned potential PET-MAD searched over where each crystal ends and how the two lie, with single atoms of Ti and Si added or removed, and r²SCAN relaxed 10 of its lowest structures. The lowest of those was taken. Short anneals with that potential then found no lower arrangement of the same atoms. The search may have missed a lower structure, and kept only abrupt ones, so any mixing or further reaction of the two crystals is left out. The structure wasn't compared with a measured one.", "definitions": "The segregation energy is that of the cell with Pt on the lowest site found at the interface, less that with it on the lowest found in one side's interior, both in place of Ti. It is negative where the dopant prefers the interface, which reaches from about 3.9 Å under the boundary to 3.5 Å over it. The boundary is the height at which Si, below, meets TiSi. The energies in sites count from that lowest site at the interface. Every cell is neutral and has one dopant, so in an interior too the dopants form a sheet. Its carriers can pass to the other side, 1 to 2 nm away, so that reference isn't a bulk crystal's at a set Fermi level. The shift is the doped cell's barrier for electrons less the clean cell's, from the electrostatic potential at the deep atoms of each side, so that it includes any band bending in the first 1 to 2 nm. The barrier for holes changes by as much the other way. A barrier lies between the Fermi level and a band edge of bulk Si, and is negative where the Fermi level is in that band. Pt was also tried in place of Si or as an interstitial, with DFT only where the potential put that near the lowest. Sites that replace different atoms are compared at the chemical potentials that the crystals Si and TiSi set.", "warnings": ["Some of these results are doubtful; see the notes after them."], "dopant_density_in_1e14_per_cm2": 1.12, "segregation_energy_eV": {"from the interior of TiSi": {"r2SCAN": -1.11, "HSE06": -1.02}}, "electron_barrier_shift_eV": {"r2SCAN": -0.05, "HSE06": -0.05}, "lowest_site_at_the_interface": {"relaxed_in": "r2SCAN", "place": "the second atomic layer of TiSi", "sort": "in place of Ti", "height_over_the_boundary_A": 1.0, "neighbours": "7 Si at 2.43 to 2.92 Å and 4 Ti at 3.03 to 3.45 Å", "replaces_atom": 163, "moved_off_that_site_A": 0.4}, "barriers_eV": {"r2SCAN": {"clean": {"for electrons": 0.38, "for holes": 0.4}, "doped": {"for electrons": 0.33, "for holes": 0.45}}, "HSE06": {"clean": {"for electrons": 0.52, "for holes": 0.63}, "doped": {"for electrons": 0.47, "for holes": 0.68}}}, "at_a_lower_density_in_r2SCAN": {"dopant_density_in_1e14_per_cm2": 0.56, "segregation_energy_eV": {"from the interior of TiSi": -1.02}, "electron_barrier_shift_eV": -0.03, "neighbours_at_the_interface": "7 Si at 2.44 to 2.96 Å and 4 Ti at 3.04 to 3.46 Å"}, "over_all_sorts_of_site_in_r2SCAN": {"lowest_sort": {"at the interface": "in place of Si", "inside Si": "in place of Si", "inside TiSi": "in place of Ti"}, "segregation_energy_eV": {"from the interior of Si": -2.32, "from the interior of TiSi": -2.07}, "electron_barrier_shift_eV": 0.12}, "sites": [{"relaxed_in": "r2SCAN", "place": "the interior of Si", "sort": "in place of Si", "height_over_the_boundary_A": -15.5, "neighbours": "4 Si at 2.34 to 2.36 Å", "replaces_atom": 71, "moment_muB": {"r2SCAN": 0.9}, "counts_as_the_interface": false, "energy_eV": {"r2SCAN": 1.37}, "raises_the_upper_ends_levels_against_the_lowers_by_eV": {"r2SCAN": 0.1}}, {"relaxed_in": "r2SCAN", "place": "the first atomic layer of Si", "sort": "in place of Si", "height_over_the_boundary_A": -0.4, "neighbours": "5 Si at 2.37 to 2.54 Å and 2 Ti at 2.86 to 3.06 Å", "replaces_atom": 126, "counts_as_the_interface": true, "energy_eV": {"r2SCAN": -0.96, "HSE06": -0.99}, "electron_barrier_shift_eV": {"r2SCAN": 0.12, "HSE06": 0.15}}, {"relaxed_in": "r2SCAN", "place": "the second atomic layer of TiSi", "sort": "in place of Ti", "height_over_the_boundary_A": 1.0, "neighbours": "7 Si at 2.43 to 2.92 Å and 4 Ti at 3.03 to 3.45 Å", "replaces_atom": 163, "moved_off_that_site_A": 0.4, "counts_as_the_interface": true, "energy_eV": {"r2SCAN": 0.0, "HSE06": 0.0}, "electron_barrier_shift_eV": {"r2SCAN": -0.05, "HSE06": -0.05}}, {"relaxed_in": "r2SCAN", "place": "the second atomic layer of TiSi", "sort": "in place of Ti", "height_over_the_boundary_A": 1.7, "neighbours": "6 Si at 2.35 to 3.29 Å and 5 Ti at 2.88 to 3.29 Å", "replaces_atom": 149, "moved_off_that_site_A": 0.6, "counts_as_the_interface": true, "energy_eV": {"r2SCAN": 0.1, "HSE06": 0.04}, "electron_barrier_shift_eV": {"r2SCAN": 0.07, "HSE06": 0.08}}, {"relaxed_in": "r2SCAN", "place": "the second atomic layer of TiSi", "sort": "in place of Ti", "height_over_the_boundary_A": 1.7, "neighbours": "5 Si at 2.38 to 2.96 Å and 4 Ti at 2.82 to 2.99 Å", "replaces_atom": 149, "moved_off_that_site_A": 0.7, "largest_move_of_another_atom_A": 0.9, "counts_as_the_interface": true, "energy_eV": {"r2SCAN": 0.12}, "electron_barrier_shift_eV": {"r2SCAN": 0.11}}, {"relaxed_in": "r2SCAN", "place": "the third atomic layer of TiSi", "sort": "in place of Ti", "height_over_the_boundary_A": 1.9, "neighbours": "8 Si at 2.43 to 2.88 Å and 4 Ti at 2.98 to 3.25 Å", "replaces_atom": 160, "counts_as_the_interface": true, "energy_eV": {"r2SCAN": 1.05}, "electron_barrier_shift_eV": {"r2SCAN": -0.07}}, {"relaxed_in": "r2SCAN", "place": "the second atomic layer of TiSi", "sort": "in place of Ti", "height_over_the_boundary_A": 2.0, "neighbours": "7 Si at 2.36 to 3.23 Å and 6 Ti at 2.79 to 3.29 Å", "replaces_atom": 162, "moved_off_that_site_A": 0.5, "counts_as_the_interface": true, "energy_eV": {"r2SCAN": 0.11}, "electron_barrier_shift_eV": {"r2SCAN": 0.09}}, {"relaxed_in": "r2SCAN", "place": "the interior of TiSi", "sort": "in place of Ti", "height_over_the_boundary_A": 7.2, "neighbours": "7 Si at 2.42 to 3.00 Å and 6 Ti at 3.03 to 3.34 Å", "replaces_atom": 177, "counts_as_the_interface": false, "energy_eV": {"r2SCAN": 1.11, "HSE06": 1.02}}, {"relaxed_in": "r2SCAN", "place": "the interior of TiSi", "sort": "in place of Ti", "height_over_the_boundary_A": 10.3, "neighbours": "7 Si at 2.41 to 3.12 Å and 7 Ti at 3.01 to 3.44 Å", "replaces_atom": 220, "counts_as_the_interface": false, "energy_eV": {"r2SCAN": 1.14}}], "change_in_an_electrons_potential_energy": {"about": "In r²SCAN, with the dopant on that lowest site: the median over the other atoms in slices of 4 Å, against the deep atoms of Si.", "height_over_the_boundary_A": [-29, -26, -22, -18, -14, -10, -6, -2, 2, 6, 10, 14, 16], "eV": [0.0, 0.0, 0.0, 0.0, 0.0, 0.0, 0.0, 0.0, 0.03, 0.04, 0.04, 0.05, 0.05]}, "structures": {"about": "Cartesian positions in Å, both relaxed in r²SCAN. The doped one has the lowest site at the interface, and began from PET-MAD's relaxed structure. Atoms count from 1.", "cell": [[-7.6993, 0.0, 0.0], [-3.8496, -11.5489, 0.0], [0.0, 0.0, 59.9851]], "boundary_z": 36.85, "held_atoms": [1, 2, 9, 10, 17, 18, 25, 26, 33, 34, 41, 42, 49, 50, 51, 52, 53, 54, 55, 56, 57, 58, 59, 60, 201, 202, 203, 204, 205, 206, 208, 209, 235, 236, 237, 238, 239, 240, 242, 243], "clean": ["Si -3.858 -9.931 7.873", "Si -5.783 -1.884 9.159", "Si -9.633 -11.512 10.518", "Si -3.859 -3.852 11.878", "Si -3.859 -1.927 13.238", "Si -1.934 -5.774 14.599", "Si -1.934 -3.849 15.960", "Si -7.708 -7.699 17.322", "Si -3.858 -6.081 7.873", "Si -9.633 -9.583 9.159", "Si -9.633 -7.663 10.518", "Si -3.859 -0.001 11.878", "Si -7.708 -9.625 13.238", "Si -1.934 -1.924 14.599", "Si -5.784 -11.548 15.958", "Si -7.708 -3.849 17.321", "Si -7.708 -9.932 7.874", "Si -1.934 -1.884 9.160", "Si -5.783 -11.512 10.518", "Si -7.708 -3.851 11.878", "Si -7.708 -1.927 13.238", "Si -5.784 -5.774 14.599", "Si -5.784 -3.849 15.959", "Si -3.859 -7.699 17.322", "Si -7.708 -6.081 7.873", "Si -5.783 -9.584 9.159", "Si -5.783 -7.663 10.518", "Si -0.009 -0.001 11.878", "Si -3.859 -9.625 13.238", "Si -5.783 -1.924 14.598", "Si -9.633 -11.548 15.958", "Si -3.859 -3.849 17.321", "Si -7.708 -2.232 7.874", "Si -5.783 -5.734 9.159", "Si -5.783 -3.814 10.518", "Si -3.859 -7.701 11.877", "Si -3.859 -5.776 13.238", "Si -9.633 -9.622 14.599", "Si -9.633 -7.698 15.961", "Si -7.709 -11.548 17.319", "Si -3.858 -2.232 7.874", "Si -1.933 -5.734 9.159", "Si -1.934 -3.813 10.518", "Si -7.708 -7.701 11.877", "Si -7.708 -5.776 13.238", "Si -5.784 -9.622 14.599", "Si -5.784 -7.698 15.960", "Si -3.859 -11.548 17.318", "H -3.858 -11.405 7.670", "H -3.859 -9.365 6.500", "H -3.858 -5.515 6.500", "H -3.858 -7.554 7.671", "H -7.708 -9.365 6.501", "H -7.708 -11.405 7.671", "H -7.708 -7.554 7.670", "H -7.708 -5.514 6.500", "H -7.708 -3.705 7.672", "H -7.708 -1.666 6.501", "H -3.858 -1.666 6.501", "H -3.858 -3.705 7.672", "Si -7.708 -5.774 18.683", "Si -5.784 -9.627 20.043", "Si -5.783 -7.702 21.402", "Si -0.009 -0.003 22.768", "Si -3.858 -9.627 24.128", "Si -5.785 -1.927 25.503", "Si -5.781 -0.001 26.867", "Si -3.852 -3.879 28.206", "Si -7.708 -1.923 18.679", "Si -5.783 -5.774 20.045", "Si -5.784 -3.845 21.402", "Si -3.859 -7.702 22.764", "Si -3.860 -5.769 24.112", "Si -9.632 -9.630 25.491", "Si -9.638 -7.693 26.830", "Si -7.702 -11.546 28.231", "Si -3.859 -5.773 18.683", "Si -9.634 -9.626 20.043", "Si -9.633 -7.701 21.402", "Si -3.860 -0.003 22.767", "Si -7.709 -9.627 24.127", "Si -1.935 -1.923 25.498", "Si -5.781 -11.544 26.862", "Si -7.721 -3.861 28.213", "Si -3.859 -1.923 18.679", "Si -1.934 -5.773 20.044", "Si -1.934 -3.844 21.401", "Si -7.708 -7.703 22.762", "Si -7.708 -5.773 24.112", "Si -5.784 -9.626 25.488", "Si -5.784 -7.685 26.825", "Si -3.857 -11.543 28.232", "Si -7.709 -9.625 18.682", "Si -1.934 -1.922 20.039", "Si -1.934 -0.002 21.406", "Si -7.709 -3.843 22.763", "Si -7.708 -1.925 24.136", "Si -5.784 -5.766 25.470", "Si -5.787 -3.861 26.856", "Si -3.865 -7.692 28.187", "Si -3.859 -9.625 18.681", "Si -5.784 -1.923 20.040", "Si -5.785 -0.001 21.405", "Si -3.859 -3.842 22.761", "Si -3.861 -1.923 24.135", "Si -1.934 -5.775 25.467", "Si -1.935 -3.863 26.839", "Si -7.708 -7.675 28.177", "Si -3.834 -1.960 29.558", "Si -1.946 -5.809 30.969", "Si -1.917 -3.900 32.336", "Si -7.688 -7.703 33.789", "Si -7.536 -5.810 35.227", "Si -4.627 -9.305 37.504", "Si -7.704 -9.576 29.544", "Si -1.930 -1.958 30.955", "Si -5.820 -11.521 32.233", "Si -7.665 -3.937 33.686", "Si -7.725 -1.875 34.763", "Si -5.546 -5.709 36.749", "Si -7.713 -1.939 29.573", "Si -5.799 -5.791 30.933", "Si -5.770 -3.879 32.291", "Si -3.909 -7.658 33.743", "Si -3.757 -5.735 35.166", "Si -9.731 -9.607 36.410", "Si -3.865 -9.591 29.568", "Si -5.763 -1.968 30.894", "Si -9.607 -11.525 32.125", "Si -3.862 -3.886 33.678", "Si -3.902 -1.893 34.922", "Si -1.785 -5.181 36.422", "Si -3.862 -5.800 29.585", "Si -9.621 -9.547 30.902", "Si -9.637 -7.700 32.403", "Si -7.779 -11.535 33.571", "Si -7.758 -9.695 35.081", "Si -1.911 -1.661 36.153", "Si -7.728 -5.784 29.582", "Si -5.798 -9.578 30.922", "Si -5.808 -7.680 32.344", "Si -11.512 -11.526 33.430", "Si -3.900 -9.708 34.920", "Si -5.879 -1.820 36.225", "Si -10.914 -11.506 37.156", "Ti -4.500 -7.218 38.788", "Ti -10.299 -9.972 39.094", "Ti -1.637 -0.213 38.438", "Ti -7.243 -9.142 38.001", "Si -5.168 -9.632 39.776", "Si -9.566 -7.716 37.968", "Si -8.085 -11.374 38.860", "Ti -6.217 -5.627 41.394", "Ti -4.461 -8.285 41.789", "Ti -7.342 -10.124 41.067", "Ti -9.154 -7.418 40.612", "Si -3.677 -6.067 40.881", "Si -6.653 -7.752 40.055", "Si -9.891 -9.631 41.631", "Ti -6.252 -1.584 38.875", "Ti -4.589 -4.208 39.148", "Ti -7.573 -6.041 38.372", "Ti -1.547 -3.304 38.162", "Si -7.106 -3.908 39.760", "Si -3.768 -2.017 38.203", "Si -6.699 -3.687 37.422", "Si -2.442 -5.573 38.844", "Ti -4.274 -11.388 41.417", "Ti -6.360 -2.520 41.804", "Ti -1.608 -4.359 41.050", "Ti -3.332 -1.653 40.736", "Si -5.553 -0.270 40.892", "Si -0.796 -1.966 40.119", "Si -4.127 -3.877 41.646", "Si -5.817 -10.706 36.060", "Si -7.009 -7.982 42.409", "Ti -8.041 -3.951 44.092", "Ti -6.277 -6.632 44.466", "Ti -9.178 -8.443 43.778", "Ti -3.259 -5.760 43.397", "Si -8.807 -6.306 45.092", "Si -5.502 -4.405 43.543", "Si -8.435 -6.089 42.733", "Si -4.030 -7.981 44.320", "Ti -2.165 -2.271 46.767", "Ti -8.088 -4.965 47.145", "Ti -3.293 -6.780 46.456", "Ti -5.072 -4.099 46.066", "Si -2.927 -4.641 47.770", "Si -7.316 -2.735 46.230", "Si -2.535 -4.412 45.436", "Si -5.842 -6.319 47.005", "Ti -3.985 -0.604 49.421", "Ti -2.210 -3.310 49.804", "Ti -5.107 -5.107 49.157", "Ti -6.876 -2.434 48.763", "Si -4.719 -2.963 50.497", "Si -1.430 -1.076 48.913", "Si -4.356 -2.752 48.125", "Si -7.660 -4.658 49.681", "Ti -9.635 -10.484 52.133", "Ti -4.007 -1.614 52.528", "Ti -6.910 -3.435 51.829", "Ti -0.989 -0.756 51.433", "Si -6.541 -1.296 53.156", "Si -7.087 -10.945 51.591", "Si -6.147 -1.068 50.814", "Si -1.759 -2.974 52.371", "Si -4.125 -10.956 53.485", "Si -1.207 -2.220 42.437", "Ti -6.129 -9.712 44.083", "Ti -0.489 -0.851 44.480", "Ti -3.399 -2.672 43.774", "Ti -9.024 -11.529 43.401", "Si -3.029 -0.530 45.101", "Si -3.569 -10.170 43.543", "Si -2.627 -0.305 42.766", "Si -5.946 -2.209 44.328", "Ti -7.948 -8.043 46.763", "Ti -6.158 -10.738 47.150", "Ti -5.216 -1.004 46.460", "Ti -10.848 -9.870 46.065", "Si -8.703 -10.412 47.772", "Si -5.394 -8.511 46.228", "Si -8.310 -10.184 45.439", "Si -7.762 -0.543 47.011", "Ti -9.760 -6.379 49.422", "Ti -7.983 -9.082 49.804", "Ti -10.882 -10.882 49.160", "Ti -4.953 -8.207 48.763", "Si -10.494 -8.737 50.497", "Si -7.205 -6.851 48.911", "Si -10.134 -8.525 48.124", "Si -5.734 -10.431 49.683", "Ti -3.860 -4.710 52.133", "Ti -9.781 -7.388 52.528", "Ti -4.986 -9.209 51.829", "Ti -6.764 -6.531 51.433", "Si -4.616 -7.071 53.156", "Si -9.012 -5.170 51.591", "Si -4.222 -6.841 50.812", "Si -7.533 -8.748 52.371", "Si -6.050 -5.181 53.485"], "doped": ["Si -3.858 -9.931 7.830", "Si -5.783 -1.884 9.117", "Si -9.636 -11.513 10.477", "Si -3.862 -3.858 11.837", "Si -3.864 -1.934 13.198", "Si -1.940 -5.785 14.561", "Si -1.942 -3.861 15.922", "Si -7.718 -7.715 17.286", "Si -3.858 -6.081 7.831", "Si -9.633 -9.583 9.116", "Si -9.636 -7.664 10.476", "Si -3.862 -0.007 11.837", "Si -7.714 -9.632 13.199", "Si -1.940 -1.935 14.560", "Si -5.793 -11.560 15.921", "Si -7.718 -3.865 17.284", "Si -7.708 -9.932 7.831", "Si -1.934 -1.884 9.117", "Si -5.786 -11.513 10.477", "Si -7.711 -3.857 11.837", "Si -7.714 -1.934 13.198", "Si -5.790 -5.785 14.561", "Si -5.792 -3.861 15.922", "Si -3.868 -7.715 17.286", "Si -7.708 -6.081 7.830", "Si -5.783 -9.583 9.116", "Si -5.786 -7.664 10.476", "Si -0.012 -0.007 11.837", "Si -3.864 -9.633 13.198", "Si -5.790 -1.935 14.560", "Si -9.642 -11.560 15.921", "Si -3.868 -3.865 17.284", "Si -7.708 -2.232 7.832", "Si -5.783 -5.734 9.116", "Si -5.786 -3.815 10.477", "Si -3.862 -7.707 11.837", "Si -3.864 -5.784 13.199", "Si -9.640 -9.634 14.561", "Si -9.642 -7.711 15.923", "Si -7.718 -11.565 17.283", "Si -3.858 -2.232 7.831", "Si -1.933 -5.733 9.116", "Si -1.936 -3.815 10.477", "Si -7.712 -7.707 11.837", "Si -7.714 -5.784 13.199", "Si -5.790 -9.634 14.560", "Si -5.792 -7.711 15.923", "Si -3.868 -11.565 17.283", "H -3.858 -11.404 7.628", "H -3.859 -9.365 6.457", "H -3.858 -5.515 6.458", "H -3.858 -7.554 7.628", "H -7.708 -9.365 6.458", "H -7.708 -11.405 7.628", "H -7.708 -7.554 7.627", "H -7.708 -5.514 6.457", "H -7.708 -3.705 7.629", "H -7.708 -1.666 6.458", "H -3.858 -1.666 6.458", "H -3.858 -3.705 7.629", "Si -7.720 -5.791 18.647", "Si -5.796 -9.648 20.008", "Si -5.798 -7.724 21.368", "Si -0.025 -0.029 22.735", "Si -3.876 -9.654 24.096", "Si -5.803 -1.958 25.469", "Si -5.801 -0.034 26.833", "Si -3.873 -3.912 28.177", "Si -7.721 -1.941 18.645", "Si -5.796 -5.795 20.010", "Si -5.799 -3.869 21.370", "Si -3.875 -7.728 22.732", "Si -3.879 -5.798 24.084", "Si -9.652 -9.660 25.460", "Si -9.660 -7.727 26.805", "Si -7.726 -11.582 28.200", "Si -3.871 -5.791 18.647", "Si -9.646 -9.646 20.008", "Si -9.648 -7.723 21.369", "Si -3.876 -0.028 22.735", "Si -7.727 -9.654 24.095", "Si -1.955 -1.953 25.466", "Si -5.803 -11.577 26.832", "Si -7.742 -3.894 28.183", "Si -3.871 -1.941 18.645", "Si -1.946 -5.795 20.010", "Si -1.949 -3.869 21.369", "Si -7.723 -7.729 22.730", "Si -7.726 -5.802 24.084", "Si -5.803 -9.657 25.458", "Si -5.806 -7.724 26.803", "Si -3.878 -11.582 28.199", "Si -7.721 -9.642 18.646", "Si -1.947 -1.944 20.007", "Si -1.949 -0.024 21.373", "Si -7.725 -3.871 22.732", "Si -7.727 -1.952 24.103", "Si -5.803 -5.801 25.446", "Si -5.808 -3.891 26.826", "Si -3.886 -7.732 28.166", "Si -3.871 -9.643 18.646", "Si -5.797 -1.945 20.007", "Si -5.799 -0.023 21.371", "Si -3.875 -3.870 22.731", "Si -3.879 -1.951 24.102", "Si -1.953 -5.807 25.440", "Si -1.956 -3.893 26.809", "Si -7.734 -7.717 28.156", "Si -3.861 -1.992 29.530", "Si -1.970 -5.849 30.934", "Si -1.948 -3.937 32.297", "Si -7.703 -7.761 33.732", "Si -7.547 -5.860 35.137", "Si -4.616 -9.300 37.482", "Si -7.736 -9.622 29.527", "Si -1.956 -1.992 30.925", "Si -5.845 -11.564 32.217", "Si -7.708 -3.964 33.653", "Si -7.795 -1.925 34.787", "Si -5.620 -5.746 36.698", "Si -7.736 -1.974 29.546", "Si -5.825 -5.826 30.904", "Si -5.802 -3.913 32.268", "Si -3.936 -7.696 33.708", "Si -3.826 -5.766 35.128", "Si -9.737 -9.653 36.381", "Si -3.884 -9.639 29.543", "Si -5.788 -2.005 30.872", "Si -9.634 -11.588 32.142", "Si -3.888 -3.916 33.647", "Si -3.937 -1.951 34.931", "Si -1.824 -5.641 36.416", "Si -3.887 -5.833 29.555", "Si -9.652 -9.610 30.897", "Si -9.663 -7.739 32.368", "Si -7.787 -11.581 33.579", "Si -7.763 -9.725 35.065", "Si -1.974 -1.757 36.224", "Si -7.751 -5.819 29.550", "Si -5.820 -9.629 30.891", "Si -5.826 -7.727 32.297", "Si -11.555 -11.571 33.442", "Si -3.910 -9.730 34.901", "Si -5.923 -1.867 36.213", "Si -10.883 -11.538 37.170", "Ti -4.494 -7.205 38.786", "Ti -10.274 -9.943 39.062", "Ti -1.632 -0.225 38.402", "Ti -7.221 -9.154 37.986", "Si -5.150 -9.647 39.760", "Si -9.568 -7.664 37.904", "Si -8.061 -11.391 38.853", "Ti -6.197 -5.627 41.396", "Ti -4.467 -8.296 41.789", "Ti -7.334 -10.121 41.061", "Ti -9.141 -7.410 40.579", "Si -3.673 -6.070 40.910", "Si -6.629 -7.777 40.065", "Si -9.889 -9.622 41.615", "Ti -6.139 -1.599 38.869", "Ti -4.611 -4.208 39.170", "Ti -7.526 -6.053 38.440", "Pt -1.536 -3.627 37.828", "Si -7.079 -3.921 39.781", "Si -3.591 -2.044 38.243", "Si -6.739 -3.706 37.403", "Si -2.447 -5.579 38.953", "Ti -4.252 -11.400 41.394", "Ti -6.354 -2.505 41.779", "Ti -1.587 -4.340 41.085", "Ti -3.330 -1.624 40.764", "Si -5.539 -0.252 40.871", "Si -0.826 -2.031 40.034", "Si -4.111 -3.858 41.643", "Si -5.816 -10.693 36.050", "Si -7.005 -7.983 42.413", "Ti -8.038 -3.941 44.067", "Ti -6.267 -6.625 44.469", "Ti -9.176 -8.438 43.771", "Ti -3.243 -5.754 43.400", "Si -8.798 -6.301 45.092", "Si -5.490 -4.398 43.537", "Si -8.426 -6.090 42.728", "Si -4.022 -7.979 44.317", "Ti -2.156 -2.267 46.759", "Ti -8.079 -4.961 47.145", "Ti -3.284 -6.775 46.453", "Ti -5.065 -4.095 46.058", "Si -2.921 -4.638 47.770", "Si -7.308 -2.735 46.221", "Si -2.522 -4.406 45.433", "Si -5.834 -6.313 47.004", "Ti -3.981 -0.604 49.419", "Ti -2.207 -3.309 49.804", "Ti -5.104 -5.105 49.157", "Ti -6.869 -2.433 48.756", "Si -4.718 -2.962 50.495", "Si -1.424 -1.076 48.910", "Si -4.348 -2.751 48.122", "Si -7.657 -4.656 49.681", "Ti -9.635 -10.484 52.133", "Ti -4.007 -1.614 52.528", "Ti -6.910 -3.435 51.829", "Ti -0.989 -0.756 51.433", "Si -6.541 -1.296 53.156", "Si -7.087 -10.945 51.591", "Si -6.145 -1.068 50.811", "Si -1.759 -2.974 52.371", "Si -4.125 -10.956 53.485", "Si -1.196 -2.192 42.407", "Ti -6.114 -9.704 44.079", "Ti -0.480 -0.847 44.478", "Ti -3.380 -2.661 43.771", "Ti -9.008 -11.524 43.389", "Si -3.017 -0.522 45.099", "Si -3.560 -10.171 43.529", "Si -2.601 -0.289 42.766", "Si -5.937 -2.203 44.315", "Ti -7.938 -8.042 46.756", "Ti -6.151 -10.733 47.149", "Ti -5.206 -1.003 46.453", "Ti -10.839 -9.870 46.055", "Si -8.697 -10.411 47.768", "Si -5.384 -8.506 46.227", "Si -8.301 -10.181 45.432", "Si -7.754 -0.542 47.008", "Ti -9.757 -6.379 49.420", "Ti -7.980 -9.082 49.802", "Ti -10.877 -10.881 49.158", "Ti -4.948 -8.208 48.761", "Si -10.492 -8.736 50.496", "Si -7.201 -6.849 48.909", "Si -10.129 -8.525 48.120", "Si -5.731 -10.432 49.682", "Ti -3.860 -4.710 52.133", "Ti -9.781 -7.388 52.528", "Ti -4.986 -9.209 51.829", "Ti -6.764 -6.531 51.433", "Si -4.616 -7.071 53.156", "Si -9.012 -5.170 51.591", "Si -4.222 -6.841 50.812", "Si -7.533 -8.748 52.371", "Si -6.050 -5.181 53.485"]}, "notes_on_the_results": {"warnings": ["At the interface r²SCAN puts Pt 0.96 eV lower in place of Si, so the main values aren't those of its lowest site.", "In r²SCAN a site in the second atomic layer of TiSi is only 0.10 eV over the interface's lowest and gives a shift of +0.07 eV, so the shift hangs on which is taken."]}, "run_times": ["r²SCAN relaxation in our DFT code, 36 runs (243 to 244 atoms): 289 to 1,029 s each on 16 vCPUs (AMD EPYC, Intel Xeon).", "search of the dopant's sites with the learned potential PET-MAD (243 atoms): 1,305 s on 16 vCPUs (AMD EPYC).", "r²SCAN single point in our DFT code, 12 runs (2 to 243 atoms): 3 to 265 s each on 16 vCPUs (AMD EPYC).", "r²SCAN single point in our DFT code, 14 runs (243 to 486 atoms): 267 to 735 s each on 32 vCPUs (AMD EPYC).", "run in our DFT code that needed a larger machine (243 atoms): 1,298 s on 16 vCPUs (AMD EPYC).", "r²SCAN relaxation in our DFT code, 5 runs (243 to 486 atoms): 587 to 1,066 s each on 32 vCPUs (AMD EPYC).", "run in our DFT code that needed a larger machine (243 atoms): 825 s on 60 vCPUs (AMD EPYC).", "r²SCAN single point in our DFT code (243 atoms): 1,177 s on 60 vCPUs (Intel Xeon).", "HSE06 single point in our DFT code, 5 runs (243 atoms): 233 to 637 s each on 60 vCPUs (AMD EPYC, Intel Xeon).", "HSE06 single point in our DFT code, 5 runs (243 atoms): 135 to 190 s each on 32 vCPUs (AMD EPYC).", "HSE06 single point in our DFT code (2 atoms): 7 s on 16 vCPUs (AMD EPYC).", "HSE06 single point in our DFT code (8 atoms): 90 s on 16 vCPUs (AMD EPYC).", "r²SCAN band edges of a bulk crystal in our DFT code, 2 runs (2 atoms): 5 s each on 16 vCPUs (AMD EPYC).", "HSE06 band edges of a bulk crystal in our DFT code (2 atoms): 7 s on 16 vCPUs (AMD EPYC)."]}